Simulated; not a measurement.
{"formula": "CdZnTe2", "space_group": "Cm", "property": "point defect", "of": {"defect": "Al on Zn's site", "site": ["Zn", "2a", 0.7488, 0, 0.2468]}, "method": {"name": "HSE06 supercell at one k-point, with the atoms held where r²SCAN+rVV10 left them after a search in PBEsol, and corrected for its size", "program": "VASP 6.6.1, with our DFT code for the band gap and the permittivities, and pydefect 0.10.1 for the correction", "known_error": "Twenty donors' levels were 0.13 eV from measured ones on average, but the eight deeper than 0.1 eV were 0.3 off and the worst 1.2."}, "notes": ["Charges from +1 to −1 were calculated, in a supercell of 48 atoms whose images lie 11.8 Å apart. There, at one mean-value k-point, away from Γ, VASP relaxed eleven defect structures with PBEsol, and then, with r²SCAN+rVV10, the best at each charge that the defect held. A relaxation stops, often at its first step in the second functional, once it is predicted to gain under 4 meV more in the first or 8 meV in the second, and that gain is counted. One that runs out of steps may have up to 50 meV left. The size correction (after Kumagai and Oba) uses a static permittivity of 10.5 to 10.6 by axis. Of two sites it is on the one that is lowest at a charge of +1, by 0.00 eV in PBEsol. Its other charges were started only there, and on another site its levels may differ.", "Only the nearest neighbours are listed, so longer bonds may be left out.", "A shallow level's depth isn't the hybrid's own, since the model takes its mass and permittivity from the study in r²SCAN.", "The remaining notes are on the crystal's structure and ground state.", "The gap in r²SCAN+rVV10 is typically 20 to 30% too narrow, by our tests.", "With spin–orbit coupling a gap in r²SCAN+rVV10 is usually too narrow, so it needn't be nearer the real one than the gap without."], "caution": "Some of these results are doubtful; see the notes after them.", "structure": {"cell": {"a": 14.74, "b": 4.433, "c": 7.747, "beta": 99.74}, "sites": [["Cd", "2a", 0, 0, 0], ["Cd", "2a", 0.2449, 0, 0.7371], ["Zn", "2a", 0.4938, 0, 0.4858], ["Zn", "2a", 0.7488, 0, 0.2468], ["Te", "2a", 0.1938, 0, 0.0712], ["Te", "2a", 0.4383, 0, 0.7911], ["Te", "2a", 0.6753, 0, 0.5347], ["Te", "2a", 0.9306, 0, 0.3174]], "relaxed_in": "r²SCAN+rVV10", "starting_structure": "a calculated one from the Alexandria database"}, "values": {"host_band_gap_eV": 1.83, "stable_charges": [1, 0], "transition_levels": [{"charges": "+1/0", "above_valence_band_eV": 1.82, "below_conduction_band_eV": 0.01, "kind": "shallow donor"}]}, "ground_state": {"method": "r²SCAN+rVV10", "program": "our DFT code", "energy_above_hull_meV_per_atom": 8, "magnetic_order": "none"}, "notes_on_the_results": {"notes": ["VASP then ran HSE06 on three of the defect's structures and on the perfect cell, with the atoms held. Those are the states that were stable in r²SCAN or might become so, and the hybrid hasn't tested any other charge. The valence-band top is the perfect cell's highest level, moved by r²SCAN's step from its k-point to the true top, and the gap of 1.8 eV is HSE06's by our DFT code. These values leave out spin–orbit coupling, which narrows the ground state's gap by 0.25 eV.", "As the Fermi level rises through the gap, the defect's charge goes from +1 to 0. (+1/0) is shallow: no deeper state of its electron was found, and a hydrogen-like model with a calculated band mass of 0.12 free-electron masses binds it by roughly 0.014 eV. No negative state was found to be stable in the gap (though the crossing (+1/−1) lies only 0.33 eV inside the conduction band).", "Counting from the valence-band top, the study from r²SCAN+rVV10's energies, in the same gap, has (+1/0) shallow, about 0.014 eV from the conduction-band bottom by a hydrogen-like model.", "At a charge of +1, it has 4 Te at 2.65 Å, where Zn had 4 Te at 2.65 Å.", "Another form of this crystal is 4 meV per atom lower, so this one may be unstable to a distortion that this supercell can't hold."]}, "run_times": {"this_property": ["Our DFT code, r²SCAN single point, 2 runs (8 atoms): 8 s (36 k-points) and 20 s (160 k-points) on 4 vCPUs (AMD EPYC).", "Our DFT code, r²SCAN single point with band energies, 3 runs (8 atoms): from 9 s (36 k-points, bands at 11 k-points) to 29 s (36 k-points, bands at 100 k-points) on 4 vCPUs (AMD EPYC), summing to 56 s.", "Our DFT code, HSE06 single point (8 atoms, 72 k-points): 2.2 min on 16 vCPUs (AMD EPYC).", "Our DFT code, r²SCAN DFPT Γ-point phonons, permittivity and Born charges with their ground state (8 atoms, 96 k-points, 432-point k-mesh for the density and further k-points of its own for the field's response): 3.7 min on 16 vCPUs (AMD EPYC).", "pydefect, finite-size charge corrections, 13 runs: 2 to 4 s each on 4 vCPUs, summing to 33 s.", "Its runs, timed or not, include those on the perfect crystal, and the semilocal search for the defect's structures."]}}